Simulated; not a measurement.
{"formula": "Sc2Pd5Ga", "space_group": "Pbam", "property": "relaxed structure and formation energy", "method": {"name": "r²SCAN", "program": "dft", "known_error": "On alloys and other crystals with few anions or none in our tests, it missed measured formation enthalpies by 0.05 eV per atom and volumes by 1.5% on average. Its competing phases and elements may have used any of our builds. Put on one zero, their energies agreed within 0.13 meV per atom in nine of ten, but about one magnetic run in fifty ended in another state."}, "notes": ["A learned potential took the relaxation's first steps, and DFT finished it. No distortion of lower symmetry was looked for, except any that an order of spins or orbitals brings, so the crystal may be unstable against one.", "The hull is built from a list of measured and predicted phases of these elements, in the same method. Most of those were relaxed by a learned potential and then loosely by DFT, which in a few left the potential's cell as it was.", "In our tests the cohesive energies of 22 transition metals missed by 0.4 eV per atom on average, and a compound carries its elements' errors in proportion.", "The states at the Fermi level are averaged over about 0.1 eV.", "A label such as Pd1 counts that element's sites, in the structure's order.", "The formation energy is relative to hcp Sc (ferromagnetic in r²SCAN, unlike the real metal; the moments lower that metal by about 40 meV per Sc atom), fcc Pd (ferromagnetic in r²SCAN, unlike the real metal; the moments lower that metal by about 10 meV per Pd atom) and α-Ga.", "Our list of phases has no other structure of this formula, so none was compared."], "structure": {"cell": {"a": 5.643, "b": 10.99, "c": 4.062}, "sites": [["Sc", "4g", 0.1924, 0.1394, 0], ["Pd", "2b", 0, 0, 0.5], ["Pd", "4g", 0.1959, 0.3914, 0], ["Pd", "4h", 0.0576, 0.7462, 0.5], ["Ga", "2d", 0, 0.5, 0.5]], "relaxed_in": "r²SCAN", "before_relaxation": {"source": "a calculated one from the Alexandria database", "space_group": "Pbam", "cell": {"a": 5.664, "b": 11.148, "c": 4.088}, "sites": [["Sc", "4g", 0.1933, 0.1393, 0], ["Pd", "2b", 0, 0, 0.5], ["Pd", "4g", 0.1966, 0.3909, 0], ["Pd", "4h", 0.0571, 0.7466, 0.5], ["Ga", "2d", 0, 0.5, 0.5]]}}, "values": {"formation_energy_eV_per_atom": -0.89, "energy_above_hull_meV_per_atom": 0, "cohesive_energy_eV_per_atom": 4.81, "band_gap_eV": 0.0, "states_at_fermi_level_per_eV_per_atom": 0.63, "unenhanced_sommerfeld_coefficient_mJ_per_K2_per_mol_of_atoms": 1.49, "density_g_per_cm3": 9.12, "volume_Å3_per_atom": 15.74, "magnetic_order": "none", "dimensions_of_bonding": 3, "is_polar": false, "nearest_neighbours_Å": {"Pd–Ga": 2.6, "Sc–Pd": 2.74}, "neighbours": {"Sc": "10 Pd at 2.74 to 2.86 Å and 2 Ga at 3.08 Å [cuboctahedron]", "Pd1": "4 Sc at 2.77 Å, 6 Pd (2 at 2.81 and 4 at 2.91 Å) and 2 Ga at 2.82 Å [cuboctahedron]", "Pd2": "2 Ga at 2.60 Å, 4 Sc at 2.77 to 2.86 Å and 6 Pd (4 at 2.91 and 2 at 2.93 Å)", "Pd3": "1 Ga at 2.73 Å, 4 Sc (2 at 2.74 and 2 at 2.77 Å) and 7 Pd at 2.81 to 2.93 Å [cuboctahedron]", "Ga": "8 Pd (4 at 2.60, 2 at 2.73 and 2 at 2.82 Å) and 4 Sc at 3.08 Å [cuboctahedron]"}, "shortest_distances_of_other_pairs_Å": {"Sc–Sc": 3.72}, "lowest_mixture_of_other_formulas": [{"formula": "Sc2Pd5", "space_group": "Pnma", "share_of_atoms": 0.583, "formation_energy_eV_per_atom": -0.899, "structure_is_by_analogy": true}, {"formula": "ScPd3Ga2", "space_group": "P6_3/mmc", "share_of_atoms": 0.25, "formation_energy_eV_per_atom": -0.824, "structure_is_by_analogy": true}, {"formula": "ScPd2Ga", "space_group": "Fm-3m", "share_of_atoms": 0.167, "formation_energy_eV_per_atom": -0.882, "structure_is_from": "the Materials Project"}], "energy_above_that_mixture_meV_per_atom": -13}, "notes_on_the_results": {"notes": ["The relaxed crystal is itself among the listed phases, one from Alexandria.", "No lower state came from starting with parallel spins."]}, "run_times": {"relaxation_and_ground_state": ["The learned potential PET-MAD, first guess at the structure, which DFT may not use (16 atoms): 13 s on 4 vCPUs (AMD EPYC).", "r²SCAN single point, 3 runs (16 atoms): from 17 s (140 k-points, light settings) to 57 s (140 k-points, spin-polarised, light settings) on 4 vCPUs (Intel Xeon), summing to 1.7 min.", "r²SCAN single point, 2 runs (16 atoms): 11 s (140 k-points, spin-polarised, light settings) and 37 s (378 k-points) on 16 vCPUs.", "r²SCAN relaxation (16 atoms, 168 k-points, 7 steps): 85 s on 4 vCPUs (Intel Xeon Platinum 8488C).", "r²SCAN single point with band energies (16 atoms, 180 k-points, bands at 158 k-points): 65 s on 4 vCPUs (Intel Xeon 6975P-C).", "Together these used 30 vCPU-minutes."]}}